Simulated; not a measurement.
{"title": "A matched pair for the selective deposition of HfO₂: Hf(NMe₂)₄, with no inhibitor, on W(110) and on Si₂N₂O", "precursor": "Hf(NMe₂)₄ [tetrakis(dimethylamido)hafnium]", "series": ["Selective deposition: Hf(NMe₂)₄ [tetrakis(dimethylamido)hafnium], with no inhibitor, on two surfaces. The first is bare W(110), and the second is each member in turn"], "method": "Plane-wave PAW DFT, on periodic slabs. Learned potentials quenched any glass and proposed the poses and paths, and r²SCAN+rVV10 refined the lowest, so it gives the structures, bond lengths and charges. The other functionals' energies are single points on those structures, with hybrids only where the slab has a gap. A lower pose or path may exist, and only a few sorts of first reaction were searched.", "known_errors": "Such calculations failed our test of whether they predict a measured selectivity. A kinetic rule, which we fixed beforehand, turned their energies into a call of growth on one surface, on the other, or with no selectivity. It was right for 22 of 50 published cases (44%), where always saying “no selectivity” is right for 25. Of the 25 selective cases it got 6 and had 3 backwards, and it called 9 of the other 25 selective. Where all the functionals agreed it was right for 19 of 38. On 24 further cases it got 11, as does that same guess. This tests the slabs, the energies and that rule together, and says nothing of any one energy's accuracy. The simpler comparisons of rates that are given here weren't tested themselves, and neither they nor the methods' agreement should be read as a forecast of whether or where a film grows. Each surface is one small, ideal patch, which is taken to stay as it is. A rate is that of the most reactive site that was found, however scarce, so a face with few such sites can seem as reactive as one with many. Steps, grain boundaries, dirt, later reactions, the precursor's decomposition in the gas and the growth of nuclei are left out, so a ratio of first steps' rates isn't a film's selectivity. This method's transition states missed our check against measurements: r²SCAN+rVV10 put 18 of 19, mostly of small molecules on silicon and metals, lower against the gas than experiments do, and was off by 0.38 eV on average (76% of their mean size, or 3.7 decades in a rate at 250 °C), and rev-vdW-DF2 by 0.30 eV (59%). A second check judged r²SCAN+rVV10's mean errors by pass marks that we fixed beforehand. Its measurements are mostly of small molecules, and its desorptions mostly of weakly bound ones, near 200 K. The 55 free-energy barriers to desorption from metals were 22% off, mostly too high, which passes, but is no better than guessing one value for all (rev-vdW-DF2 was 30% off, mostly too low, and misses). Without Au and Ag r²SCAN+rVV10's error is 32%, which would miss. The 31 on bare oxides and graphite were 18% off, which passes (rev-vdW-DF2 was 29% off, and misses). The 20 prefactors of desorption were 1.5 decades off, mostly too high, which only just passes, but is no better than guessing one value for all. The 16 free-energy barriers to a first reaction on metals were 26% off, mostly too low, which misses (rev-vdW-DF2 was 26% off, mostly too low, and misses). The 14 free-energy barriers to a layer's decomposition on metals were 51% off, mostly too high, which misses, and is no better than guessing one value for all (rev-vdW-DF2 was 50% off, and misses). The worst was four times too high, in a perfect layer that left its fragments no free site, and 3 more layers gave no value. The 10 chances that a precursor reacts at a collision were 4.2 decades off, too high in 8, which misses, and is no better than guessing one value for all (rev-vdW-DF2 was 4.0 decades off, too high in 8, and misses). About half of those references are our estimates from the dose that saturates a face, whereas the calculation is for its best site. The 12 chances that H₂ or CH₄ reacts at a collision with a metal were 1.6 decades off, too high in 12, which passes (rev-vdW-DF2 was 1.0 decades off, too high in 10, and passes). The 43 full layers' densities were 27% off, which misses. On metals the outcome was right for 42 of 43 molecules that react on heating, and 18 of 27 that leave whole, which misses. Another 5 of its slowest cases hadn't ended. No rate was checked for a precursor of Mo, Ru or Hf, on a native oxide, or for any precursor on a layer. The Si₂N₂O slab isn't in its lowest form. The values here count from the slab as it was prepared, unless they say otherwise.", "definitions": "Energies are electronic ones, in eV, with no zero-point term. A binding energy, a top and a reaction energy count from the surface and the molecule apart, and are negative where they lie lower. A reaction's top is its highest saddle, or what stands in for one, and its products may lie higher still. Its barrier is that top above the whole molecule's bound state, as it's given. No barrier was searched between that state and the gas or a path's start, so the desorption barrier is taken as the binding's size. A reaction's values are those of the site where its path was followed, and its product may lie lower at another. A table of the fastest reaction's rates takes each method's own fastest at each temperature. A star marks what is bound to the surface, and ·H a molecule or ligand that has taken up a hydrogen.", "rates": {"about": "Rates are by transition-state theory, from each named method's energies on r²SCAN+rVV10's structures, with a value for each temperature. The spread is the range of the methods' logarithms. rev-vdW-DF2 and optB88-vdW are close kin, so their agreement shows little. Gases are ideal, with their translation, rigid rotation, symmetry number and spin. Calculated vibrations are r²SCAN+rVV10's harmonic ones, of the whole molecule and of the surface's light atoms that it engages. A small imaginary one counts as real, and any under 50 cm⁻¹ is raised to that. Estimated vibrations come from a rule of ours, which turns a gas's rigid motions into soft vibrations and is fitted to calculated ones, so their prefactors are only typical ones. On 919 calculated states, most of them outside that fit, it misses the free energy's thermal part by 12% on average (about 13-fold in a rate at 280 °C), and by far more with bulky ligands, so it's shifted to match a like calculated state where there is one. Every site is taken to cover 0.2 nm², to match the calculated one, to ignore its neighbours and to trap each molecule that strikes it while it's empty. Desorption follows from that by detailed balance. “At once” marks a constant over kT/h, about 10¹³ s⁻¹, where this theory fails and no spread is given. A reaction's rate is how fast an unreacted site is converted for good, if that were its only reaction. A product can fall back until its by-product leaves, or until a further step uses it up, which is assumed to take a second. Only the time that a site spends unreacted is counted, so a rate can exceed that step's. An H atom that splits off an arriving molecule on a metal is assumed not to return. The rate includes the wait for a molecule, so it can't exceed the collisions, and methods that all reach that limit may still differ on the barrier. Tunnelling, other conformers and a weakly bound molecule's free gliding are left out, so the spread isn't the whole error. These are single steps on an ideal face, and not rates of growth.", "celsius": [150, 250, 350], "pressures_Pa": {"precursor": 10}}, "surfaces": {"W(110)": {"is": "bare W(110)", "work_function_eV": {"r²SCAN+rVV10": 4.99}}, "Si₂N₂O": {"is": "amorphous Si₂N₂O with 1.7 NH₂, 3.4 OH and 3.4 NH per nm²", "note": "This is one patch of 1.2 nm² of one glass, whose sites differ from each other and from other patches'. Its top has tetrahedra that share an edge, which may be unusually reactive.", "slab's_band_edges_from_the_vacuum_eV": {"r²SCAN+rVV10": {"highest_filled": -5.58, "lowest_empty": -1.13}, "HSE06-D3(BJ)": {"highest_filled": -6.24, "lowest_empty": -1.03}}}}, "precursor_on_the_clean_surfaces": {"W(110)": {"cell": "1.13 nm², 64 atoms before the gas, 3×3 k-points and 510 eV", "whole_molecule": {"held_by": "3 bonds between its Hf and the face's W and 3 bonds between its N and the face's W", "shortest_distances_Å": {"its Hf to the face's W": 2.97, "its N to the face's W": 2.3}, "its_most_stretched_bond": "Hf–N, by 7%", "bader_charge_of_the_bound_molecule_e": -0.37, "binding_energy_eV": {"r²SCAN+rVV10": -4.02, "rev-vdW-DF2": -3.41, "optB88-vdW": -3.36, "spread": "0.66 eV (16%)"}, "vibrations": "calculated", "desorption": {"log10_prefactor_per_second_at_250_C": 23.8, "log10_rate_constant_per_second": {"r²SCAN+rVV10": [-23.7, -14.6, -8.5], "rev-vdW-DF2": [-16.6, -8.8, -3.6], "optB88-vdW": [-15.9, -8.3, -3.2], "spread": [7.8, 6.3, 5.3]}}}, "fastest_reaction_by_r²SCAN+rVV10_at_250_C": {"equation": "Hf(NMe₂)₄ → C₈H₂₃HfN₄* + H*, by C–H scission", "sort": "scission of one of its C–H bonds", "lengths_at_its_top_Å": {"C–H, parting": 1.48}, "bader_charge_of_the_gas's_atoms_at_its_end_e": -1.24, "barrier_eV": {"r²SCAN+rVV10": 0.4, "rev-vdW-DF2": 0.37, "optB88-vdW": 0.44, "spread": "0.07 eV (18%)"}, "top_eV": {"r²SCAN+rVV10": -3.62, "rev-vdW-DF2": -3.04, "optB88-vdW": -2.92, "spread": "0.70 eV (19%)"}, "reaction_energy_eV": {"r²SCAN+rVV10": -4.89, "rev-vdW-DF2": -4.13, "optB88-vdW": -3.96, "spread": "0.93 eV (19%)"}, "vibrations": "calculated", "log10_prefactor_per_second_at_250_C": 13.2}, "log10_rate_of_the_fastest_reaction_per_site_per_second": {"r²SCAN+rVV10": [4.0], "rev-vdW-DF2": [4.0], "optB88-vdW": [4.0]}, "other_reactions": [{"equation": "Hf(NMe₂)₄ → Hf(NMe₂)₃* + NMe₂*", "doubts": ["Some of these results are doubtful; see the notes after them."], "r²SCAN+rVV10": {"top_eV": -3.58, "reaction_energy_eV": -4.24}, "notes_on_the_results": {"doubts": ["At 250 °C its product mostly falls back.", "One of its bonds parts where no saddle was located, so its saddle is that of another stage."]}}]}, "Si₂N₂O": {"cell": "1.18 nm², 115 atoms before the gas, 1×1 k-points and 540 eV", "doubts": ["Some of these results are doubtful; see the notes after them."], "whole_molecule": {"held_by": "1 bond between its N and the face's Si, 2 bonds between its Hf and the face's N and 1 hydrogen bond between its N and the face's H", "shortest_distances_Å": {"its N to the face's Si": 1.85, "its Hf to the face's N": 2.29, "its N to the face's H": 1.61}, "its_most_stretched_bond": "Hf–N, by 21%", "bader_charge_of_the_bound_molecule_e": 0.03, "binding_energy_eV": {"r²SCAN+rVV10": -1.54, "rev-vdW-DF2": -1.11, "optB88-vdW": -1.45, "HSE06-D3(BJ)": -1.5, "ωB97M-V": -1.7, "spread": "0.59 eV (38%)"}, "vibrations": "calculated", "desorption": {"log10_prefactor_per_second_at_250_C": 24.4, "log10_rate_constant_per_second": {"rev-vdW-DF2": [12.9, "at once", "at once"], "optB88-vdW": [8.8, 11.8, "at once"], "HSE06-D3(BJ)": [8.2, 11.3, "at once"], "ωB97M-V": [5.8, 9.4, 11.8]}}}, "fastest_reaction_by_r²SCAN+rVV10_at_250_C": {"equation": "O–H* + Hf(NMe₂)₄ → O–Hf(NMe₂)₃* + HNMe₂, with further changes of bonds", "sort": "exchange of its NMe₂ with the face's O–H", "lengths_at_its_top_Å": {"O–H, parting": 1.72, "H–N, forming": 1.04, "Hf–O, forming": 2.85}, "barrier_eV": {"r²SCAN+rVV10": 0.05, "rev-vdW-DF2": -0.03, "optB88-vdW": -0.06, "HSE06-D3(BJ)": 0.05, "ωB97M-V": 0.0, "spread": "0.11 eV"}, "top_eV": {"r²SCAN+rVV10": -1.49, "rev-vdW-DF2": -1.14, "optB88-vdW": -1.51, "HSE06-D3(BJ)": -1.45, "ωB97M-V": -1.7, "spread": "0.56 eV (38%)"}, "reaction_energy_with_the_by_product_in_the_gas_eV": {"r²SCAN+rVV10": -1.77, "rev-vdW-DF2": -1.44, "optB88-vdW": -1.7, "HSE06-D3(BJ)": -1.81, "ωB97M-V": -1.9, "spread": "0.46 eV (26%)"}, "the_same_with_the_product_settled_to_a_lower_form_which_the_rates_do_not_use_eV": {"r²SCAN+rVV10": -1.93, "rev-vdW-DF2": -1.59, "optB88-vdW": -1.85, "HSE06-D3(BJ)": -1.96, "ωB97M-V": -2.09, "spread": "0.50 eV (26%)"}, "desorption_barrier_of_the_by_product_eV": {"r²SCAN+rVV10": 0.54, "rev-vdW-DF2": 0.46, "optB88-vdW": 0.58, "HSE06-D3(BJ)": 0.43, "ωB97M-V": 0.61, "spread": "0.18 eV (33%)"}, "vibrations": "calculated and estimated", "log10_prefactor_per_second_at_250_C": 11.3, "notes_on_the_results": {"doubts": ["Bonds other than its own changed too, and the energies include that."]}}, "log10_rate_of_the_fastest_reaction_per_site_per_second": {"rev-vdW-DF2": [1.7, -0.4, -1.8], "optB88-vdW": [3.2, 1.2], "HSE06-D3(BJ)": [2.6, 0.7], "ωB97M-V": [4.0, 2.7]}, "other_reactions": [{"equation": "Hf(NMe₂)₄ → HfC₈H₂₄N₄(H)*, with what it took from the face in brackets", "doubts": ["Some of these results are doubtful; see the notes after them."], "r²SCAN+rVV10": {"top_eV": -1.62, "reaction_energy_eV": -1.72}, "notes_on_the_results": {"doubts": ["Its top is a constrained structure, and no saddle.", "At 250 °C its product mostly falls back."]}}, {"equation": "N–H* + Hf(NMe₂)₄ → N–Hf(NMe₂)₃* + HNMe₂", "doubts": ["Some of these results are doubtful; see the notes after them."], "r²SCAN+rVV10": {"top_eV": -1.14, "reaction_energy_with_the_by_product_in_the_gas_eV": -1.28}, "notes_on_the_results": {"doubts": ["Its saddle is very loose, or another motion's."]}}], "notes_on_the_results": {"doubts": ["The bound molecule comes within 2.9 Å of its periodic image, so its energy includes that contact.", "The bound molecule has a bond far longer than in the gas (Hf–N, by 21%), so it's only loosely called whole."]}}}, "comparison": {"about": "These are calculated steps on ideal slabs, and no forecast of whether or where a film grows, even where the methods agree. A rule that we built on such steps called 22 of 50 published cases of selective deposition rightly (44%), where always saying “no selectivity” gets 25. What follows comes from the same states as the rates above. The precursor's uptake is how often an empty site gains it for at least a second. Where the bound molecule stays that long, every collision is assumed to count, less any that a calculated saddle before that state turns back. Otherwise it's the collisions times the chance of its likeliest reaction that leaves its central atom there. It has a range where a product can fall back or carry that atom off, or where the whole molecule, if it ignored its neighbours, would fill most sites but leaves within a second, as the further step that uses that state up takes a second or no time. Where r²SCAN+rVV10 has a by-product leave within that second, its calculated exit is the further step, and gives no range.", "log10_of_the_precursor's_uptake_on_W(110)_over_that_on_Si₂N₂O": {"r²SCAN+rVV10": [0.0, "2.0 to 3.0"], "rev-vdW-DF2": [2.5, 4.5, 5.9], "optB88-vdW": [0.0, 0.9, 2.8]}, "at_250_C": "By r²SCAN+rVV10, on W(110) the precursor binds by 4.0 eV and stays, and is assumed to be taken up at every collision, which is an upper limit, as any barrier on its way in is left out. On Si₂N₂O the precursor is taken up by reacting (O–H* + Hf(NMe₂)₄ → O–Hf(NMe₂)₃* + HNMe₂, with further changes of bonds), at about 10^3 s⁻¹. On Si₂N₂O part of that reaction's way has no calculated top, so the rate may be too high. Its calculated uptake is at least tenfold faster on W(110) by r²SCAN+rVV10 and rev-vdW-DF2, but within tenfold on the two by optB88-vdW. It's over 1 s⁻¹ on both by r²SCAN+rVV10 and optB88-vdW."}, "run_times": {"about": "Measured hours of all the calculations that this pair draws on, most of which other records share. A card is a GPU.", "programs": ["dft", "dft", "PET-MAD-S 1.6.0", "dft-python", "simple-dftd3 1.7"], "r²SCAN+rVV10": {"core_hours": 453.14}, "rev-vdW-DF2": {"core_hours": 18.32}, "optB88-vdW": {"core_hours": 18.52}, "HSE06-D3(BJ)": {"core_hours": 19.73, "card_hours": 0.01}, "ωB97M-V": {"core_hours": 94.05, "card_hours": 0.01}, "searches, and other runs": {"core_hours": 137.84, "card_hours": 0.09}}}